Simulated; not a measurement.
{"formula": "Ti2Cu4Zn3", "space_group": "P-3m1", "property": "optical response and colour of a metal", "method": {"name": "r²SCAN", "program": "dft", "known_error": "In our tests on 21 metals, its reflectance near 633 nm missed the measured one by 4 percentage points in the median, but by 19 to 28 in copper, TiN and AuAl₂, and in an earlier test by 38 in VN."}, "notes": ["The spectrum is that of independent particles, without local fields or spin–orbit coupling. The free electrons' damping isn't calculated, but taken as 0.1 eV. The transitions between bands are smeared by 0.1 eV, and their lifetimes, which would smooth peaks and dips, are left out.", "A reflectance is a flat surface's at normal incidence, and the colour is that of its mirror reflection in daylight. They and ε are means over polarisations. The film is free-standing and has that mean ε, and the sunlight is AM1.5G. The sphere is far smaller than the wavelength, and a value for a range is a mean over photon energy. The dip is the lowest clear local minimum from 390 to 750 nm, and its place is only rough.", "r²SCAN puts the filled d bands of Cu too high, so any transitions from them begin too low, in a true metal by some tenths of an eV.", "The lowest plasmon is taken as the first energy at which ε₁ rises through zero with an ε₂ under 2, or under 5 if that zero is sharp. The strongest peak of energy loss can lie far higher. Over 8 eV ε₁ often grazes zero, so the plasmon can be many eV wide, and another zero could have counted. Its energy hasn't been tested against measurement."], "structure": {"cell": {"a": 4.194, "c": 7.82}, "sites": [["Ti", "2d", "1/3", "2/3", 0.2166], ["Cu", "2c", 0, 0, 0.3443], ["Cu", "2d", "1/3", "2/3", 0.8942], ["Zn", "1a", 0, 0, 0], ["Zn", "2d", "1/3", "2/3", 0.5718]], "relaxed_in": "r²SCAN", "starting_structure": "a calculated one from the Alexandria database"}, "values": {"unscreened_plasma_energy_of_free_electrons_eV": 3.35, "least_unscreened_plasma_energy_over_polarisations_eV": 3.28, "polarisation_of_plasmon_and_onset": "none, as they are those of the mean ε", "lowest_plasmon_eV": 14.29, "interband_onset_eV": null, "reflectance_percent": {"450 nm": 42, "550 nm": 42, "633 nm": 47, "650 nm": 48}, "permittivity_at_633_nm": {"ε1": 0.63, "ε2": 14}, "dip_in_reflectance": {"wavelength_nm": 420, "reflectance_percent": 39}, "interband_ε2": {"0.5 eV": 54, "0.75 eV": 39, "1 eV": 40, "1.25 eV": 30, "1.5 eV": 21, "2 eV": 14, "3 eV": 12, "5 eV": 11}, "colour_CIELAB": {"L*": 71, "a*": 4, "b*": 2, "C*": 4}, "sunlight_absorbed_by_an_opaque_piece_percent": 47, "daylight_through_a_10_nm_film_percent": 34, "width_of_hyperbolic_range_eV": 0.0, "absorption_of_a_small_sphere_in_water_um2_per_um3": {"400 to 700 nm": 15, "700 to 1350 nm": 5.8}, "mean_interband_ε2_from_800_to_2500_nm": 36}, "ground_state": {"method": "r²SCAN", "program": "dft", "energy_above_hull_meV_per_atom": 48, "magnetic_order": "none"}, "notes_on_the_results": {"notes": ["The free electrons' plasma energy is 3.35 eV (3.4 across c and 3.3 along c). The mean ε₁ first rises through zero at 0.71 eV, but with an ε₂ of 43 that is too damped to count as a plasmon. The lowest zero that is sharp, or has little loss, is the plasmon at 14.29 eV.", "Up to 8 eV, the mean ε₂ of the transitions between bands has a local peak of 20 at 3.6 eV. It is already over 1 at 0.3 eV, the lowest energy that is looked at, so no onset is given. A clear window, in which it stays under 1 just above the plasmon, is looked for only where the plasmon lies under 5 eV.", "At 633 nm, by axis, ε is 1.6 + 13i across c and −1.2 + 16i along c. Depending on the polarisation, it reflects 45% across c and 52% along c, a contrast of 7 points.", "Between 0.5 and 5 eV, a small sphere of it in water absorbs with its most prominent peak at 2.80 eV, where its cross-section for each volume is 18 μm² per μm³ and ε is 1.3 + 12i for the polarisation that absorbs most. By 5 eV that cross-section has risen further, to 50. The sphere's plasmon needs ε₁ near −3.5 and a small ε₂.", "From 1.78 eV to 2.22 eV, ε₁ is negative for one polarisation and positive for another, and that is the widest of several such stretches. But to count as hyperbolic it has to be larger in size than ε₂ in both, and no such range is 0.05 eV wide. Within that stretch it comes nearest at 1.92 eV, where ε is 1.2 + 14i across c and −1.4 + 16i along c."]}, "run_times": {"this_property": ["r²SCAN single point with independent-particle optics (9 atoms, 576 k-points, 117 bands, k·p interpolation between the k-points): 76 s on 4 vCPUs (AMD EPYC)."]}}